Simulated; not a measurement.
{"formula": "WMoS4", "space_group": "P-6m2", "property": "point defect", "of": {"defect": "interstitial H"}, "method": {"name": "r²SCAN+rVV10 supercell at one k-point, searched from several starting structures in PBEsol, corrected for its size, and set against HSE06's band edges", "program": "VASP 6.6.1, with our DFT code for the band edges and the permittivity, and pydefect 0.10.1 for the correction", "known_error": "This sort of defect wasn't checked systematically, but donors' levels deeper than 0.1 eV were 0.4 eV from measured ones on average, and anion vacancies' 0.6 eV; formation energies were 0.5 eV off for Schottky and Frenkel pairs, nearly all in halides, and a like calculation of neutral oxygen vacancies was 0.8 eV off."}, "notes": ["Charges from +1 to −1 were calculated, in a supercell of 54 atoms whose images lie 9.5 Å apart. There, at one mean-value k-point, away from Γ, VASP relaxed twelve defect structures with PBEsol, and then, with r²SCAN+rVV10, the best at each charge that the defect held. A relaxation stops, often at its first step in the second functional, once it is predicted to gain under 4 meV more in the first or 8 meV in the second, and that gain is counted. One that runs out of steps may have up to 50 meV left. The size correction (after Kumagai and Oba) uses a static permittivity of 5.6 to 14.1 by axis.", "H₂ is taken as no richer than at 1000 K and 1 bar, and all else is at 0 K. Steam and hydrogen's other gaseous compounds are counted only as solids at 0 K, so in a crystal that hydrogen reduces easily the true formation energy is higher.", "Only its likeliest places were calculated, so a lower one may have been missed. Only the nearest neighbours are listed, so longer bonds may be left out."], "caution": "Some of these results are doubtful; see the notes after them.", "values": {"host_band_gap_eV": 1.37, "stable_charges": [1, 0], "further_charges_may_be_stable": true, "transition_levels": [{"charges": "+1/0", "above_valence_band_eV": 0.9, "below_conduction_band_eV": 0.47}], "formation_energy_with_fermi_level_at_valence_band_top_eV": {"+1": 1.38, "0": 2.28}, "formation_energy_with_fermi_level_in_mid_gap_eV": 2.06, "growth_for_these_energies": {"favours_the_defect": "most", "chemical_potentials_from_elements_at_0_K_eV": {"H": -0.71}, "in_equilibrium_with": ["H₂ gas at 1000 K and 1 bar"]}, "unpaired_electrons": {"+1": 0, "0": 1}, "capture_of_a_carrier": {"charge_before": 0, "captures": "hole", "zero_phonon_line_eV": 0.9, "relaxation_energy_eV": 0.57, "mean_phonon_energy_meV": 38, "huang_rhys_factor": 14.8, "classical_barrier_to_nonradiative_capture_eV": 0.05, "emission_peak_if_radiative_eV": null, "emission_width_at_300_K_eV": null}}, "structure": {"cell": {"a": 3.171, "c": 12.464}, "sites": [["W", "1a", 0, 0, 0], ["Mo", "1d", "1/3", "2/3", 0.5], ["S", "2g", 0, 0, 0.3751], ["S", "2h", "1/3", "2/3", 0.1253]], "relaxed_in": "r²SCAN+rVV10", "starting_structure": "a calculated one from the Alexandria database"}, "ground_state": {"method": "r²SCAN+rVV10", "program": "our DFT code", "energy_above_hull_meV_per_atom": 0, "magnetic_order": "none"}, "notes_on_the_results": {"notes": ["Aligned by the mean electrostatic potential, HSE06's valence-band top lies 0.25 eV below r²SCAN+rVV10's, and its conduction-band bottom 0.09 eV above r²SCAN+rVV10's, whose gap is 1.02 eV with the supercell's settings. These values leave out spin–orbit coupling, which narrows the ground state's gap by 0.02 eV. Unless it is said below, a deep level stays put while those edges move, so its depth changes by that edge's shift.", "At a charge of +1, it has 1 S at 1.38 Å. At a charge of 0, with one unpaired electron and 69% of the atoms' spin on one Mo, it has 1 S at 1.39 Å.", "At a charge of 0 the defect can capture a hole from the valence-band top, which frees 0.90 eV. The atoms then move, by 2.6 amu^½ Å in mass-weighted distance, and give 0.57 eV to phonons, so the emission peaks at 0.33 eV. By the forces that set off that motion, the phonons' mean energy is 38 meV, and so the Huang–Rhys factor is 15. That makes the band 0.35 eV wide at half its height in the cold, and 0.44 eV at 300 K. The two states' parabolas cross 0.05 eV up, which is the classical barrier to capture without light. Any error in HSE06's gap passes into these energies. Stiff modes rule the phonons' mean energy, so the Huang–Rhys factor is a lower bound. By these energies so much of what the capture frees goes to phonons that it would hardly give light, so its peak and width are only for information. In our tests in GaN, this method's emission peaks were 0.15 to 0.9 eV too low.", "These further numbers aren't settled. A state at a charge of −1 isn't counted, since a carrier is too loosely held for this method to be trusted on its energy. If it is counted, then by r²SCAN+rVV10's own states, at +1, 0 and −1, (0/−1) lies 0.07 eV below the conduction-band bottom. A carrier in a wide orbital is counted from its band edge there, and moves with it from r²SCAN to HSE06. The energy of so spread an electron depends on the cell. At its one k-point, the perfect crystal's lowest empty level lies 0.31 eV above the conduction-band bottom.", "The remaining notes are on the crystal's structure and ground state.", "The crystal's relaxation began in space group P3m1 with 6 atoms in the primitive cell, and ended within 0.03 Å of the higher symmetry of space group P-6m2.", "At its size, the gap in r²SCAN+rVV10 is typically 20 to 40% too narrow, by our tests, and can be under half the real one."]}, "run_times": {"this_property": ["Our DFT code, r²SCAN single point, 2 runs (6 atoms): 5 s (98 k-points) and 8 s (432 k-points) on 4 vCPUs (AMD EPYC).", "Our DFT code, r²SCAN single point with band energies, 3 runs (6 atoms, 225 k-points): from 5 s (bands at 17 k-points) to 13 s (bands at 179 k-points) on 4 vCPUs (AMD EPYC), summing to 24 s.", "Our DFT code, HSE06 single point with band energies (6 atoms, 225 k-points, bands at 1 k-point): 37 s on 16 vCPUs (AMD EPYC).", "Our DFT code, HSE06 single point (6 atoms, 225 k-points): 27 s on 16 vCPUs (AMD EPYC).", "Our DFT code, r²SCAN DFPT Γ-point phonons, permittivity and Born charges with their ground state (6 atoms, 225 k-points, 4,704-point non-uniform k-mesh for the field's response in a reduced basis): 7.6 min on 16 vCPUs (AMD EPYC).", "pydefect, finite-size charge corrections, 14 runs: 2 to 3 s each on 4 vCPUs (AMD EPYC), summing to 35 s.", "Its runs, timed or not, include those on the perfect crystal, and any on an element, but not those behind its hull of competing phases."]}}